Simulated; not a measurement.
{"formula": "Cs3Sb2Cl9", "space_group": "P-3m1", "property": "relaxed structure and ground state", "method": {"name": "MS2", "program": "VASP 6.6.1", "in_general": "The crystal is relaxed with density functional theory in VASP, a plane-wave PAW code, using MS2, a meta-GGA functional, with spin. DFT starts from a learned potential's guess (PET-MAD or PET-OMat) where that lies near the starting structure, and from the starting structure too where the guess goes far. A few collinear magnetic orders are tried wherever a moment survives, and the relaxation keeps the starting symmetry unless such an order lowers it. All this is at 0 K, for perfectly ordered crystals, without zero-point energy, spin–orbit coupling, a Hubbard U or long-range dispersion forces. VASP gives the energies, forces and stresses, and our own optimiser moves the atoms and the cell, with the stress corrected for the finite cutoff. In our tests, runs on one structure settled in states up to 0.17 eV per atom apart, and volumes were up to 8% too small."}, "caution": "Some of these results are doubtful; see the notes after them.", "structure": {"cell": {"a": 7.689, "c": 9.334}, "sites": [["Cs", "1a", 0, 0, 0], ["Cs", "2d", "1/3", "2/3", 0.3306], ["Sb", "2d", "1/3", "2/3", 0.8139], ["Cl", "3e", 0.5, 0, 0], ["Cl", "6i", 0.1767, 0.8233, 0.665]], "relaxed_in": "MS2", "starting_structure": "a measured one from the Crystallography Open Database", "before_relaxation": {"space_group": "P321", "cell": {"a": 7.633, "c": 9.345}, "sites": [["Cs", "1a", 0, 0, 0], ["Cs", "2d", "1/3", "2/3", 0.3241], ["Sb", "2d", "1/3", "2/3", 0.8139], ["Cl", "3e", 0.4706, 0, 0], ["Cl", "6g", 0.1517, 0.7947, 0.6781]]}}, "values": {"volume_Å3_per_atom": 34.13, "density_g_per_cm3": 3.34, "formation_energy_eV_per_atom": -1.532, "band_gap_eV": 2.43, "least_direct_gap_eV": 2.59, "magnetic_order": "none"}, "measured": ["Measured at an unlisted temperature, in space group P321: a = 7.633 Å and c = 9.345 Å (Zeitschrift für Kristallographie 134, 142, 1971; COD 8104220). The relaxed volume is 1.4% larger. The relaxed crystal is more symmetric than the measured one: its cell's shape differs by strains of up to 0.6%, and its atoms are displaced by up to 0.24 Å."], "notes_on_the_results": {"notes": ["Relaxed Cs₃Sb₂Cl₉: space group P-3m1, 14 atoms in the primitive cell, 34.13 Å³ per atom, 3.34 g/cm³", "The crystal began in space group P321 with 14 atoms in the primitive cell, and ended within 0.03 Å of this higher symmetry.", "Neighbours: Cs1 has 12 Cl (6 at 3.84 and 6 at 3.91 Å) [CsCl₁₂ cuboctahedron]. Cs2 has 12 Cl (3 at 3.75, 3 at 3.80 and 6 at 3.85 Å) [CsCl₁₂ cuboctahedron]. Sb has 6 Cl (3 at 2.51 and 3 at 2.82 Å). Cl1 has 2 Sb at 2.82 Å (180° apart) and 4 Cs (2 at 3.80 and 2 at 3.84 Å). Cl2 has 1 Sb at 2.51 Å and 4 Cs (1 at 3.75, 2 at 3.85 and 1 at 3.91 Å).", "DFT ends in this structure both from the starting structure and from a learned potential's guess.", "Formation energy: −1.532 eV per atom, from bcc Cs (space group Im-3m), rhombohedral Sb (space group R-3m) and Cl₂ molecules.", "Magnetism: no moments survive from a start with parallel spins.", "Band gap (MS2): 2.43 eV, indirect, from Γ to A. The least direct gap is 2.59 eV, at Γ.", "With the PAW file Sb_sv_GW, MS2's forces can be rough on this run's grid, so the atoms' positions and the cell may be slightly off, and with them the gap and its edges' k-points."], "on_the_method": {"caveats": ["With the PAW file Sb_sv_GW, MS2's forces can be rough on this run's grid, so the atoms' positions and the cell may be slightly off, and with them the gap and its edges' k-points."]}}, "run_times": {"this_calculation": ["VASP, MS2 single point, 2 runs (14 atoms, 18 k-points, spin-polarised, light settings): 4.6 to 6.2 min each on 4 vCPUs (AMD EPYC).", "The learned potential PET-OMat, finite-difference Hessian to precondition DFT's relaxation, 3 runs (14 atoms): 10 to 11 s each on 4 vCPUs (AMD EPYC), summing to 31 s.", "VASP, MS2 relaxation, 2 runs (14 atoms): 4.8 min (4×4×4 k-mesh, 3 steps) and 7.2 min (18 k-points, 8 steps) on 16 vCPUs (AMD EPYC).", "VASP, MS2 relaxation (14 atoms, 9 k-points, 11 steps): 14 min on 4 vCPUs (AMD EPYC).", "VASP, MS2 single point with band energies (14 atoms, 18 k-points, bands at 30 k-points): 13 min on 4 vCPUs (Intel Xeon).", "Together these used 5.7 vCPU-hours."]}}